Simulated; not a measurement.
{"property": "XPS core-level shifts at a defect", "host": "crystalline InGaZnO₄, with Ga and Zn ordered in rows", "formula": "InGaZnO4", "space_group": "P2/m", "defect": "Al on a site of Ga next to a vacancy of Zn", "symbol": "Al_Ga–v_Zn(-2)", "charge": -2, "series": ["Core-level shifts of Al in crystalline InGaZnO₄, with Ga and Zn ordered in rows", "Core-level shifts of the host's atoms around a guest on a site of Ga next to a vacancy of Zn in crystalline InGaZnO₄, with Ga and Zn ordered in rows"], "method": "Every value is calculated by DFT, and not measured, in the plane-wave PAW program VASP 6.6.1. The cell has 168 sites, on a lattice from r²SCAN in our DFT code, with one mean-value k-point, a cutoff of 410 eV, a finer grid for the density than usual and the PAW files Al_GW, Ga_d_GW, In_d, O and Zn. The start is the lowest state of this charge in an earlier search of many sites, shapes and spins, in r²SCAN and HSE06. Its relaxation is in the meta-GGA r²SCAN, as a closed shell. That state's bonds, charges and core levels are used to choose at most three atoms, within 5.5 Å of the defect. On that structure, r²SCAN, the screened hybrid HSE06 and the GGA PBEsol give each one's binding energy as the difference of two total energies (ΔSCF), without and with a whole core hole. Its electron leaves the cell, the valence electrons relax, and the atoms and the other core electrons are held. The hole has no spin, and there is no spin–orbit coupling. Such an energy holds a constant of the PAW file, so only its shift is given, from a reference in the same supercell. Our own code aligns each cell with the perfect one by its far atoms' core levels, and takes out the potential of a charged defect's images, as Kumagai and Oba's point charges (Phys. Rev. B 89, 195205) in the crystal's calculated static permittivity. Bader charges are from critic2, with the smooth valence density summed in the whole density's basins, so they can differ from all-electron ones. The warm-ups start from neutral atoms' density, which in a charged cell draws a harmless warning from VASP's mixer (BRMIX).", "definitions": "A positive shift is to a higher binding energy. It's that between two peaks of one sample, with one Fermi level, in the limit of few defects. A defect that moves the Fermi level also moves all the peaks together, which isn't counted. A charged defect's own potential is counted, with no screening by free carriers or by a nearby defect of the other sign. The initial-state part is from the Kohn–Sham core level in the ground state, and the screening part is the rest, which is negative where the electrons screen the hole better than at the reference. The final state is the one that an SCF with a closed shell reached, and there are no satellites, widths or intensities. Few atoms lie beside a dilute defect, so a shift doesn't show that its peak could be seen. A small v is a vacancy.", "lab_check": "This method missed its lab check, whose mark was a mean miss of 25%. On 36 shifts of a host's atom with one or two known bonds changed, r²SCAN's mean miss was 0.63 eV, or 56% of the measured shifts' mean size (59% in HSE06 and 52% in PBEsol). Of the 34 that were measured at 0.3 eV or more, it gave 33 the right sign and 1 almost no shift, but it gave the smaller shift of Si–H in silicon the wrong sign. All are lines of O, C, Si, Ge or As, so no metal's line was checked, and none was measured at a lone defect in a bulk crystal. They are of the same bond at a surface, at an interface or in a film, where its strain, screening and charge differ. Our shift was too large in 13 of the 14 where our defect was charged (mostly O–H), and too small in 15 of the 22 where it was neutral. On 6 shifts between two forms of a guest, mostly in heavily doped or implanted samples, r²SCAN's mean miss was 2.55 eV (89%), with every sign right. Most of that miss is from two shifts in SiO₂ between forms of opposite charge, which it made about 2.5 times too large.", "known_error": "In our tests in r²SCAN, a cell about twice as large moved 35 shifts at 16 charged defects by a mean 0.02 eV (1.5% of their mean size) and at most 0.08, and 12 shifts at 6 neutral ones by a mean 0.04 eV (6%) and at most 0.15, at a deep defect in silicon. A cutoff of 600 eV with harder PAW files for the light elements moved 20 shifts by a mean 0.01 eV (0.7%). Like atoms' core levels in the perfect cells differ by up to 0.04 eV, and mostly by under 0.01, so a shift of under 0.1 eV means little. Searching 61 defects again, with three times the random moves, found a lower state at 7 of their 183 stable charges (4%).", "notes": ["In our tests on a few gas molecules, the frozen core of this PAW file for Al put two Al 2p shifts a mean 0.15 eV (12%) off all-electron ΔSCF's in PySCF."], "lines": [{"line": "Al 2p", "atom": "Al1", "which": "the defect's own Al", "neighbours_in_r²SCAN": "5 O at 1.76 to 2.10 Å", "Bader_charge_in_r²SCAN_e": 2.5, "against": "the line of Al_Ga(0) in the same crystal", "shift_eV": {"r²SCAN": -0.83, "HSE06": -0.84, "PBEsol": -0.8}, "agreement_between_methods": "The three methods agree on the sign. They span 0.04 eV, or 5% of their mean size.", "parts_in_r²SCAN_eV": {"initial_state": -0.84, "screening": 0.01}, "alignment_and_images_included_in_r²SCAN_eV": -0.6, "reference_sites_in_r²SCAN": [{"neighbours": "5 O at 1.80 to 2.08 Å", "Bader_charge_e": 2.5}]}, {"line": "O 1s", "atom": "O2", "which": "the O whose bonds the defect changes most, or one of several such, which is on or near a site of its own, 1.8 Å from the nearest part of the defect", "neighbours_in_r²SCAN": "1 Al at 1.76 Å, 1 Ga at 1.83 Å and 1 Zn at 2.14 Å", "Bader_charge_in_r²SCAN_e": -1.43, "against": "the line of O on the same kind of site in the perfect crystal", "shift_eV": {"r²SCAN": -1.48, "HSE06": -1.53, "PBEsol": -1.45}, "shift_from_the_mean_line_of_all_its_sites_eV": {"r²SCAN": -1.22, "HSE06": -1.26, "PBEsol": -1.19}, "agreement_between_methods": "The three methods agree on the sign. They span 0.08 eV, or 5% of their mean size.", "parts_in_r²SCAN_eV": {"initial_state": -1.81, "screening": 0.33}, "alignment_and_images_included_in_r²SCAN_eV": -0.62, "reference_sites_in_r²SCAN": [{"share": 0.25, "neighbours": "2 Ga at 1.88 to 2.15 Å and 2 Zn at 1.97 to 1.98 Å", "Bader_charge_e": -1.3, "shift_from_the_mean_eV": 0.07}, {"is_this_atom's": true, "share": 0.25, "neighbours": "2 Ga at 1.89 to 1.90 Å and 2 Zn at 1.99 to 2.34 Å", "Bader_charge_e": -1.3, "shift_from_the_mean_eV": 0.27}, {"share": 0.25, "neighbours": "1 Zn at 1.98 Å and 3 In at 2.15 to 2.17 Å", "Bader_charge_e": -1.28, "shift_from_the_mean_eV": -0.24}, {"share": 0.25, "neighbours": "1 Ga at 1.94 Å and 3 In at 2.21 to 2.23 Å", "Bader_charge_e": -1.3, "shift_from_the_mean_eV": -0.1}]}, {"line": "Ga 2p", "atom": "Ga13", "which": "of the Ga at and around the defect, the one with the largest initial-state shift, which is on or near a site of its own, 3.1 Å from the nearest part of the defect", "neighbours_in_r²SCAN": "5 O at 1.87 to 2.02 Å", "Bader_charge_in_r²SCAN_e": 1.93, "against": "the line of Ga in the perfect crystal", "shift_eV": {"r²SCAN": -0.91, "HSE06": -0.93, "PBEsol": -0.87}, "agreement_between_methods": "The three methods agree on the sign. They span 0.06 eV, or 7% of their mean size.", "parts_in_r²SCAN_eV": {"initial_state": -0.92, "screening": 0.01}, "alignment_and_images_included_in_r²SCAN_eV": -0.59, "reference_sites_in_r²SCAN": [{"neighbours": "5 O at 1.88 to 2.15 Å", "Bader_charge_e": 1.93}]}], "structure_in_r²SCAN": {"shape": "One Al lies on a 5-fold site of Ga, with 5 O at 1.76 to 2.10 Å. A 5-fold site of Zn is empty, 3.35 Å from the Al.", "largest_force_eV_per_Å": 0.03, "triplet_above_the_closed_shell_at_this_structure_and_k_point_eV": 2.55, "nearest_and_most_shifted_atoms": {"columns": "atom, x, y and z (Å from the defect's middle), Bader charge (e), and initial-state shift (eV; Al 2p, Ga 2p, O 1s and Zn 2p) from its own site in the perfect crystal, or for one of the defect's own atoms from its reference", "rows": ["Al1 0.852 1.440 -0.040 +2.50 -0.84", "O2 1.021 -0.300 -0.261 -1.43 -1.81", "O3 2.394 2.365 -0.293 -1.44 -0.80", "O4 -0.712 2.390 -0.189 -1.44 -0.81", "O5 0.839 1.456 1.846 -1.41 -0.79", "O6 -0.822 -1.424 2.051 -1.22 -1.37", "O7 -2.654 -0.474 -0.427 -1.27 -1.43", "O8 0.834 1.493 -2.139 -1.37 -0.76", "O9 -0.913 -3.493 -0.432 -1.27 -1.38", "O10 -0.940 -1.493 -2.494 -1.29 -1.17", "Zn11 0.743 -0.505 -2.373 +1.34 -0.84", "Ga12 2.439 2.378 -2.457 +1.92 -0.45", "Ga13 -2.540 -0.527 -2.385 +1.93 -0.92", "Ga14 -0.905 -3.362 -2.390 +1.93 -0.91", "Zn15 -0.857 2.370 -2.563 +1.32 -0.54", "Zn16 -2.438 1.375 0.028 +1.33 -0.70"]}, "references": {"Al_Ga(0)": "One Al lies on a 5-fold site of Ga, with 5 O at 1.80 to 2.08 Å."}, "primitive_cell_Å": ["6.6346 0.0248 0.0275", "-1.6479 2.8543 0.0000", "1.6985 0.9806 8.6074"], "supercell_matrix": [[-2, -3, 1], [0, 3, -1], [-1, -3, -1]], "nearest_image_Å": 13.2}, "run_times": ["r²SCAN relaxation in VASP, with core levels and a triplet's single point, 2 runs (167 to 168 atoms): 3,347 to 3,787 s each on 16 vCPUs (AMD EPYC).", "r²SCAN relaxation of the perfect cell in VASP, with core levels (168 atoms): 1,183 s on 16 vCPUs (AMD EPYC).", "r²SCAN single point in VASP, and its Bader charges in critic2, 3 runs (167 to 168 atoms): 760 to 1,902 s each on 16 vCPUs (AMD EPYC).", "r²SCAN single points without a core hole and with each, in VASP, from a semilocal warm-up, 4 runs (167 to 168 atoms): 829 to 4,457 s each on 16 vCPUs (AMD EPYC, Intel Xeon).", "HSE06 single point without a core hole, in VASP, from a semilocal warm-up, 3 runs (167 to 168 atoms): 3,777 to 4,856 s each on 16 vCPUs (AMD EPYC).", "HSE06 single point with a core hole, in VASP, from a semilocal warm-up, 9 runs (167 to 168 atoms): 2,380 to 3,646 s each on 16 vCPUs (AMD EPYC, Intel Xeon).", "PBEsol single points without a core hole and with each, in VASP, from a semilocal warm-up, 4 runs (167 to 168 atoms): 487 to 3,202 s each on 16 vCPUs (AMD EPYC, Intel Xeon).", "PBEsol single point without a core hole, in VASP, from a semilocal warm-up (168 atoms): 293 s on 16 vCPUs (AMD EPYC)."]}